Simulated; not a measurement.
{"formula": "SrYGa3", "space_group": "Cmcm", "property": "relaxed structure and formation energy", "method": {"name": "r²SCAN", "program": "dft", "known_error": "On alloys and other crystals with few anions or none in our tests, it missed measured formation enthalpies by 0.05 eV per atom and volumes by 1.5% on average. Its competing phases and elements may have used any of our builds. Put on one zero, their energies agreed within 0.13 meV per atom in nine of ten, but about one magnetic run in fifty ended in another state."}, "notes": ["The hull is built from a list of measured and predicted phases of these elements, in the same method. Most of those were relaxed by a learned potential and then loosely by DFT, which in a few left the potential's cell as it was.", "In our tests the cohesive energies of 22 transition metals missed by 0.4 eV per atom on average, and a compound carries its elements' errors in proportion.", "The states at the Fermi level are averaged over about 0.1 eV.", "A label such as Ga1 counts that element's sites, in the structure's order.", "Our list of phases has no other structure of this formula, so none was compared."], "structure": {"cell": {"a": 4.275, "b": 27.294, "c": 4.232}, "sites": [["Sr", "4c", 0, 0.199, 0.25], ["Y", "4c", 0, 0.9346, 0.25], ["Ga", "4c", 0, 0.3418, 0.25], ["Ga", "4c", 0, 0.5222, 0.25], ["Ga", "4c", 0, 0.6104, 0.25]], "relaxed_in": "r²SCAN", "before_relaxation": {"source": "a guess, made by putting other elements into a known structure and scaling its cell", "space_group": "Cmcm", "cell": {"a": 4.163, "b": 26.834, "c": 4.329}, "sites": [["Sr", "4c", 0, 0.2045, 0.25], ["Y", "4c", 0, 0.9309, 0.25], ["Ga", "4c", 0, 0.3307, 0.25], ["Ga", "4c", 0, 0.5232, 0.25], ["Ga", "4c", 0, 0.6161, 0.25]]}}, "values": {"formation_energy_eV_per_atom": -0.635, "energy_above_hull_meV_per_atom": 32, "cohesive_energy_eV_per_atom": 3.52, "band_gap_eV": 0.0, "states_at_fermi_level_per_eV_per_atom": 0.41, "unenhanced_sommerfeld_coefficient_mJ_per_K2_per_mol_of_atoms": 0.97, "density_g_per_cm3": 5.19, "volume_Å3_per_atom": 24.69, "magnetic_order": "none", "dimensions_of_bonding": 3, "is_polar": false, "nearest_neighbours_Å": {"Ga–Ga": 2.41, "Sr–Ga": 3.21, "Y–Ga": 3.21}, "neighbours": {"Sr": "7 Ga (4 at 3.21, 2 at 3.23 and 1 at 3.90 Å) and 4 Sr at 4.10 Å", "Y": "12 Ga at 3.21 to 3.31 Å", "Ga1": "2 Ga at 2.49 Å (117° apart), 5 Sr (4 at 3.21 and 1 at 3.90 Å) and 2 Y at 3.31 Å", "Ga2": "3 Ga (1 at 2.41 and 2 at 2.44 Å) and 6 Y (2 at 3.21 and 4 at 3.23 Å)", "Ga3": "3 Ga (1 at 2.41 and 2 at 2.49 Å), 2 Sr at 3.23 Å and 4 Y at 3.25 Å"}, "lowest_mixture_of_other_formulas": [{"formula": "SrGa2", "space_group": "P6/mmm", "share_of_atoms": 0.6, "formation_energy_eV_per_atom": -0.602, "structure_is_from": "the Materials Project"}, {"formula": "YGa", "space_group": "Cmcm", "share_of_atoms": 0.4, "formation_energy_eV_per_atom": -0.764, "structure_is_from": "the Materials Project"}], "energy_above_that_mixture_meV_per_atom": 32}, "notes_on_the_results": {"notes": ["DFT reaches this structure both by itself and after a learned potential has taken the relaxation's first steps. No distortion of lower symmetry was looked for, except any that an order of spins or orbitals brings, so the crystal may be unstable against one.", "The formation energy is relative to fcc Sr (ferromagnetic in r²SCAN, unlike the real metal; the moments lower that metal by about 8 meV per Sr atom), hcp Y (ferromagnetic in r²SCAN, unlike the real metal; the moments lower that metal by about 40 meV per Y atom) and α-Ga.", "No lower state came from starting with parallel or opposed spins."]}, "run_times": {"relaxation_and_ground_state": ["The learned potential PET-MAD, first guess at the structure, which DFT may not use (10 atoms): 11 s on 4 vCPUs (AMD EPYC).", "r²SCAN single point, 10 runs (10 atoms): from 13 s (140 k-points, light settings) to 33 s (140 k-points, spin-polarised, light settings) on 4 vCPUs (AMD EPYC), summing to 3.4 min.", "r²SCAN single point, 4 runs (20 atoms, spin-polarised, light settings): from 13 s (90 k-points) to 26 s (98 k-points) on 16 vCPUs (AMD EPYC), summing to 73 s.", "r²SCAN relaxation (10 atoms, 168 k-points, 5 steps): 12 s on 16 vCPUs (AMD EPYC).", "r²SCAN relaxation (10 atoms, 80 k-points, 5 steps): 21 s on 4 vCPUs (AMD EPYC).", "r²SCAN single point with band energies (10 atoms, 243 k-points, bands at 168 k-points): 10 s on 16 vCPUs (AMD EPYC).", "Together these used 41 vCPU-minutes."]}}